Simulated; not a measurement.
{"formula": "NaLi3(NH2)4", "space_group": "I-4", "property": "lattice thermal conductivity", "of": {"temperature_K": 300}, "method": {"name": "the phonons' Boltzmann equation with three-phonon, four-phonon and isotope scattering, and wave-like tunnelling between branches, on forces from r²SCAN", "program": "The DFT code, phono3py 4.13 and FourPhonon 1.3, with our own scripts for the force constants", "known_error": "In our tests near 300 K, some in PBEsol, crystals that were too anharmonic for this method or had imaginary modes came out at 0.3 to 4 times the measured value."}, "notes": ["The crystal is taken as perfectly ordered, and any mixing of its elements on one kind of site, as in a solid solution, would usually lower the conductivity, and greatly if their masses differ widely.", "An element's sites are numbered in the order in which the structure lists them.", "Wavevectors q are in the reciprocal axes of the conventional cell.", "The remaining notes are on the crystal's structure and ground state.", "The gap in r²SCAN is typically 20 to 30% too narrow, by our tests."], "caution": "Some of these results are doubtful; see the notes after them.", "structure": {"cell": {"a": 4.993, "c": 11.474}, "sites": [["Na", "2a", 0, 0, 0], ["Li", "2c", 0, 0.5, 0.25], ["Li", "4e", 0, 0, 0.2386], ["N", "8g", 0.2322, 0.2584, 0.3519], ["H", "8g", 0.0771, 0.6767, 0.6383], ["H", "8g", 0.0958, 0.2566, 0.4184]], "relaxed_in": "r²SCAN", "starting_structure": "a calculated one from the Materials Project"}, "values": {"conductivity_W_per_m_K": null}, "ground_state": {"method": "r²SCAN", "program": "dft", "energy_above_hull_meV_per_atom": 0, "magnetic_order": "none"}, "notes_on_the_results": {"notes": ["The conductivity isn't settled, since the calculation gives its phonons a mean width of 98.1% of their frequencies, counting none as over 100%, which is too wide for the method, whose limit is 8%. That width may be the method's error, since the crystal has stiff bonds, with phonons up to 3487 cm⁻¹, and where such bonds swing, as in a molecular ion, this method can overstate four-phonon scattering. Without four-phonon scattering, whose calculated rates are unsure once they are so high, the mean width would be 6.9%. The fitted force constants give no imaginary phonon.", "The solution itself came to 3.26 W/(m K), as a mean over directions. That and the figures below may be far off, and count as no values. In our tests, crystals that were too anharmonic mostly came out at 0.4 to 0.9 times their measured conductivities, but CuI at 4 times. The force constants were fitted to the forces in 86 randomly displaced supercells, with Born charges found by perturbation theory with r²SCAN.", "By direction, the solution came to 3.47 W/(m K) in the plane of a and b, and 2.85 along c.", "The heat capacity is 2.66 MJ/(m³ K). In displacements as large as classical thermal motion's, the cubic forces are 23% of the harmonic ones. The strongest bonds set that figure, which says little of a loosely held atom. Over all the modes, most of which carry little heat, the phonons' widths are on average 98.1% of their frequencies, and would be 6.9% without four-phonon scattering. Four-phonon collisions make 95% of the scattering of those that carry the heat.", "Half of the heat is carried by phonons below 55 cm⁻¹, and nine tenths below 104, in a spectrum that reaches 3487 and whose widest gap runs from 1582 to 3401. Half is carried by free paths of over 0.73 nm, in modes that hold 0.39% of the heat capacity. Half is carried by phonons that are faster than 3.2 km/s, and half by those that live longer than 0.20 ps. These medians follow whichever modes still carry the heat, so more scattering can raise them.", "By frequency, in steps of 25 cm⁻¹ from zero, the shares of the heat are 11, 30, 39, 10, 2, 1, 1, 1, 1 and 1%, with 5% above 250. By branch, counted from the lowest at each wavevector, the first 6 carry 29, 34, 28, 0, 0 and 0%, and the other 42 together 7%.", "These are the 8 modes with the largest shares of the heat on this mesh of 486 wavevectors, each with its number of equivalent wavevectors, its frequency, speed and lifetime, and their joint share: branch 3 at q = (0, 0, 1/3), ×2, 55 cm⁻¹, 5.5 km/s, 0.78 ps, 11.8%; branch 1 at q = (1/9, 0, 0), ×4, 15 cm⁻¹, 2.3 km/s, 1.9 ps, 7.1%; branch 3 at q = (1/9, 0, 0), ×4, 42 cm⁻¹, 5.4 km/s, 0.29 ps, 5.9%; branch 3 at q = (1/9, 0, 1/3), ×8, 60 cm⁻¹, 4.5 km/s, 0.18 ps, 5.5%; branch 2 at q = (1/9, 0, 0), ×4, 30 cm⁻¹, 3.9 km/s, 0.50 ps, 5.4%; branch 1 at q = (1/9, 0, 1/3), ×8, 36 cm⁻¹, 3.5 km/s, 0.25 ps, 4.7%; branch 2 at q = (1/9, 0, 1/3), ×8, 40 cm⁻¹, 3.2 km/s, 0.23 ps, 3.6%; branch 2 at q = (1/9, 1/9, 1/3), ×8, 48 cm⁻¹, 3.2 km/s, 0.22 ps, 3.0%. The modes nearest Γ also stand for the longer waves that the mesh misses, so their shares, and those of the lowest frequencies, depend on the mesh. The four-phonon rates are sampled at random, so the lifetime and share of a mode that is scattered mostly that way can be far off.", "It would be 50% higher without four-phonon scattering, the same with one isotope of each element, and the same by relaxation times. Tunnelling between modes gives 98% of it, or 3.2 W/(m K), which is left out of the shares of the heat above. In grains of 100 nm, whose walls scatter every phonon, it is 3.26 W/(m K), or 100% as much. That includes 3.2 W/(m K) of tunnelling, which was calculated again with the walls' scattering added to the modes' widths. Of the heat in those grains, tunnelling aside, half is carried below 55 cm⁻¹ and nine tenths below 105, and the lowest three branches carry 91%. With tunnelling, the conductivity within such a grain is 3.47 W/(m K) along a, 3.47 along b and 2.85 along c. Tunnelling isn't calculated again for the mean values without four-phonon scattering and with one isotope of each element, but is held at 3.2 W/(m K).", "By the fitted force constants, the lowest optical mode at Γ is 97 cm⁻¹, with 38% of its kinetic energy on H (24% on H1 and 14% on H2), 36% on N and 17% on Na; and the lowest mode of the waves that double the cell, at the zone-boundary point q = (0, 0, 1), is 39 cm⁻¹, moving the atoms mostly perpendicular to c, with 50% of its kinetic energy on N, 22% on Li (17% on Li2) and 18% on Na. Under 40 cm⁻¹ the fit can be off by tens of cm⁻¹, and can hide a weak instability. A mode can be low because its atoms are heavy, so these shares needn't show which atom is held most loosely.", "At 300 K its phonons are strongly damped. Heat then also shifts their frequencies, which is left out, and can change the value by a third or more. The widths and the four-phonon share may be too high, and the conductivity too low, since the crystal has stiff bonds, with phonons up to 3487 cm⁻¹, and where such bonds swing, as in a molecular ion, this method can overstate four-phonon scattering. Hydrogen's zero-point motion is large, and its effect on the force constants is left out. In our test, r²SCAN gave LiH 1.5 times its measured conductivity, and NaH 3 times a pressed pellet's.", "In its harmonic spectrum, by frozen waves, a mode at Γ or on the zone's boundary is too soft, beside the calculation's noise, to be sure of its frequency or that it's real."]}, "run_times": {"this_property": ["Drawing of randomly displaced supercells: 2 s on 4 vCPUs (Intel Xeon).", "r²SCAN single point, 54 runs: from 5 s (64 atoms, 2×2×2 k-mesh) to 9 s (80 atoms, 12 k-points) on 16 vCPUs (AMD EPYC), summing to 6.0 min.", "r²SCAN single point, 36 runs: from 7 s (48 atoms, 2×2×2 k-mesh) to 13 s (80 atoms, 4 k-points) on 4 vCPUs (AMD EPYC), summing to 5.9 min.", "r²SCAN DFPT permittivity and Born charges with their ground state (16 atoms, 75 k-points, further k-points of its own for the field's response): 8 s on 16 vCPUs (AMD EPYC).", "phono3py and FourPhonon, phonon Boltzmann transport with three-phonon scattering and randomly sampled four-phonon processes, after a fit of force constants to given forces (16 atoms, 486 three-phonon q-points): 3.6 min on 16 vCPUs (Intel Xeon).", "Together these used 3.0 vCPU-hours."]}}